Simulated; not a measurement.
{"formula": "BiCuF5", "space_group": "C2/c", "property": "altermagnetism and spin splitting", "method": {"name": "r²SCAN+U (U = 3 eV on Cu)", "program": "dft", "known_error": "Its classing of a given order agreed with a second analysis for all 137 antiferromagnets in our tests, and r²SCAN overstated the largest splitting by 40% in the one metal that we set against photoemission (Yang et al., arXiv:2405.12575)."}, "notes": ["These values belong to the calculated collinear order, which may well not be the real one, and another order would have others.", "A mean splitting is over a k-mesh with points where symmetry allows no splitting, which in our tests made it typically 5% too low, and can hide most of a small one.", "The remaining notes are on the crystal's structure and ground state.", "In our tests on five chlorides and bromides, the gap in r²SCAN with a U was up to 1.5 eV too narrow. We have tested no fluoride, whose gap may be several eV too narrow.", "r²SCAN+U can choose the wrong magnetic order, or give one to a crystal that really has none.", "Where Cu is beyond divalent, the gap and the moments can be false: r²SCAN with a U gave both to LaCuO₃, whose films are paramagnetic metals (Wang et al., arXiv:2504.07369, 2025)."], "caution": "Some of these results are doubtful; see the notes after them.", "values": {"is_altermagnet": true, "largest_spin_moment_within_a_sphere_μB": 0.8, "wave_type": "d", "mean_splitting_in_the_top_1_eV_of_filled_states_eV": 0.084, "mean_splitting_in_the_bottom_1_eV_of_empty_states_eV": 0.036, "largest_splitting_in_those_filled_states_eV": 0.365, "is_clearly_below_other_sorts_of_order": false, "best_other_order_less_best_altermagnet_meV_per_magnetic_atom": -0.1}, "structure": {"cell": {"a": 8.989, "b": 7.06, "c": 7.48, "beta": 114.54}, "sites": [["Bi", "4e", 0, 0.4442, 0.25], ["Cu", "4a", 0, 0, 0], ["F", "4e", 0, 0.0928, 0.25], ["F", "8f", 0.0045, 0.318, 0.9505], ["F", "8f", 0.2295, 0.0132, 0.6182]], "relaxed_in": "r²SCAN+U (U = 3 eV on Cu)", "starting_structure": "a calculated one from the Alexandria database"}, "ground_state": {"method": "r²SCAN+U", "program": "dft", "energy_above_hull_meV_per_atom": 55, "magnetic_order": "antiferromagnetic"}, "notes_on_the_results": {"notes": ["In the calculated order, spins are opposed in all of the Cu–Cu pairs at 3.74 Å. The real crystal's pattern can be another.", "It is an altermagnet, of d-wave type. No translation or inversion takes one spin's atoms to the other's, but a twofold rotation does. So the two spins' bands are split, with a sign that changes across two surfaces through Γ. Of the orders that were searched, the best that isn't an altermagnet lies within 0.5 meV per Cu of it, which is too close to rank. That compares the best order of each sort on the structure and k-points of the search's rougher runs, and so leaves out what each gains by relaxing. The two oppose about the same shares of the near pairs of spins, so a list of orders by those shares may show them as one. An order that alternates from cell to cell is no altermagnet. For each of the 5 distinct ways to double the cell, the one that is most like this order was also run, with no atom moved from this order's own relaxed structure. The lowest of those, which alternates across the (100) planes, lies within 0.5 meV per Cu of it, which is too close to rank. The energy that is given for the best other order counts the lowest of the doubled cells too.", "The splittings leave out spin–orbit coupling, and are between each band and the same band of the other spin at its k-point. The largest splitting found in the top 1 eV of the filled states is 0.36 eV, between −0.60 and −0.24 eV from the valence top, at a point near k = (0.57, 0.29, 0.23). Bands are paired in order of energy, which understates a splitting where they cross. Here k is in the reciprocal axes of the conventional cell."]}, "run_times": {"this_property": ["r²SCAN+U single point, 6 runs (spin-polarised): from 15 s (14 atoms, 96 k-points) to 69 s (28 atoms, 48 k-points) on 16 vCPUs (AMD EPYC), summing to 3.6 min."]}}